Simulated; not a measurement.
{"formula": "Ti6Sn5", "space_group": "Immm", "property": "relaxed structure and formation energy", "method": {"name": "r²SCAN", "program": "dft", "known_error": "On alloys and other crystals with few anions or none in our tests, it missed measured formation enthalpies by 0.05 eV per atom and volumes by 1.5% on average. Its competing phases and elements may have used one too. Put on one zero, their energies agreed within 0.13 meV per atom in nine of ten, but about one magnetic run in fifty ended in another state."}, "notes": ["The values with spin–orbit coupling rest on a further run, with no atom moved and the spins started along c. All the others leave it out.", "The hull is built from a list of measured and predicted phases of these elements, in the same method. Most of those were relaxed by a learned potential and then loosely by DFT, which in a few left the potential's cell as it was.", "In our tests the cohesive energies of 22 transition metals missed by 0.4 eV per atom on average, and a compound carries its elements' errors in proportion.", "The states at the Fermi level are averaged over about 0.1 eV.", "A label such as Ti1 counts that element's sites, in the structure's order.", "The formation energy is relative to ω-Ti (lower in r²SCAN than its usual form) and grey Sn.", "A real form can lie above another if it is made at high pressure or temperature. DFT can also misrank two forms, as r²SCAN puts rutile above anatase, and hcp Co above bcc.", "r²SCAN puts grey tin, the reference for Sn, about 0.1 eV per atom too far below white tin, the metal (against the real difference in Mehl et al., arXiv:2010.07168). So a metal's formation energy can be about 0.1 eV too high for each Sn atom, as our fit to measured intermetallics also finds, with a wide scatter. That changes its energy above the hull only where elemental Sn is a competing phase."], "caution": "Some of these results are doubtful; see the notes after them.", "structure": {"cell": {"a": 5.707, "b": 9.091, "c": 16.575}, "sites": [["Ti", "4e", 0.2344, 0, 0], ["Ti", "4i", 0, 0, 0.3428], ["Ti", "8k", 0.25, 0.25, 0.25], ["Ti", "8l", 0, 0.2714, 0.0859], ["Sn", "4f", 0.2547, 0.5, 0], ["Sn", "4i", 0, 0, 0.1695], ["Sn", "4j", 0.5, 0, 0.2929], ["Sn", "8l", 0, 0.3074, 0.3954]], "relaxed_in": "r²SCAN", "before_relaxation": {"source": "a measured one from the Crystallography Open Database", "space_group": "Immm", "cell": {"a": 5.735, "b": 9.144, "c": 16.93}, "sites": [["Ti", "4e", 0.26, 0, 0], ["Ti", "4i", 0, 0, 0.344], ["Ti", "8k", 0.25, 0.25, 0.25], ["Ti", "8l", 0, 0.275, 0.09], ["Sn", "4f", 0.251, 0.5, 0], ["Sn", "4i", 0, 0, 0.178], ["Sn", "4j", 0.5, 0, 0.289], ["Sn", "8l", 0, 0.305, 0.392]]}}, "values": {"formation_energy_eV_per_atom": -0.371, "energy_above_hull_meV_per_atom": 26, "cohesive_energy_eV_per_atom": 4.41, "band_gap_eV": 0.0, "states_at_fermi_level_per_eV_per_atom": 0.67, "unenhanced_sommerfeld_coefficient_mJ_per_K2_per_mol_of_atoms": 1.59, "density_g_per_cm3": 6.8, "volume_Å3_per_atom": 19.55, "magnetic_order": "antiferromagnetic", "kind_of_order_is_decided_in_this_method": false, "net_moment_μB_per_formula_unit": 0.0, "formation_energy_with_spin_orbit_eV_per_atom": -0.371, "band_gap_with_spin_orbit_eV": 0.0, "states_at_fermi_level_with_spin_orbit_per_eV_per_atom": 0.67, "dimensions_of_bonding": 3, "is_polar": false, "nearest_neighbours_Å": {"Ti–Ti": 2.68, "Ti–Sn": 2.78, "Sn–Sn": 2.8}, "neighbours": {"Ti1": "6 Ti (1 at 2.68, 1 at 3.03 and 4 at 3.15 Å) and 6 Sn (4 at 2.89 and 2 at 3.11 Å)", "Ti2": "7 Sn at 2.87 to 2.97 Å and 4 Ti at 3.09 Å", "Ti3": "6 Sn (2 at 2.78, 2 at 2.85 and 2 at 3.00 Å) and 6 Ti (2 at 2.85, 2 at 3.08 and 2 at 3.09 Å) [distorted icosahedron]", "Ti4": "6 Sn at 2.83 to 2.96 Å and 5 Ti (1 at 2.85, 2 at 3.08 and 2 at 3.15 Å)", "Sn1": "6 Sn (1 at 2.80, 1 at 2.91 and 4 at 3.57 Å) and 6 Ti (4 at 2.91 and 2 at 2.96 Å)", "Sn2": "9 Ti at 2.83 to 3.11 Å and 6 Sn (2 at 3.51 and 4 at 3.52 Å)", "Sn3": "8 Ti (4 at 2.78, 2 at 2.89 and 2 at 2.97 Å) and 4 Sn (2 at 3.51 and 2 at 3.58 Å)", "Sn4": "7 Ti at 2.85 to 2.96 Å and 7 Sn at 3.47 to 3.58 Å"}, "lowest_mixture_of_other_formulas": [{"formula": "Ti24Sn19", "space_group": "P2/m", "share_of_atoms": 0.92, "formation_energy_eV_per_atom": -0.391, "structure_is_by_analogy": true}, {"formula": "Ti2Sn3", "space_group": "Cmce", "share_of_atoms": 0.08, "formation_energy_eV_per_atom": -0.303, "structure_is_from": "the Materials Project"}], "energy_above_that_mixture_meV_per_atom": 13}, "measured": ["Measured at an unlisted temperature: a = 5.735 Å, b = 9.144 Å and c = 16.930 Å (Philips Research Reports 19, 407, 1964; COD 1528270). The relaxed volume is 3.1% smaller. In the measured cell, the relaxed fractional coordinates put every atom within 0.15 Å of its measured place.", "Measured on Ti6Sn5 (P63/mmc): Sommerfeld coefficient 3.64 mJ/(K² mol of atoms) (at a low temperature, from the heat capacity).", "Measured on Ti6Sn5 (P63/mmc): band gap 0 eV (a metal, no gap).", "Measured: volume 20.18 Å³/atom (diffraction)."], "notes_on_the_results": {"notes": ["DFT reaches this structure both by itself and after a learned potential has taken the relaxation's first steps. No distortion of lower symmetry was looked for, except any that an order of spins or orbitals brings, so the crystal may be unstable against one.", "The crystal lies 26 meV per atom above another structure of this formula, a measured one (COD 1528037) in space group P6_3/mmc. That structure has a formation energy of −0.397 eV per atom and 19.3 Å³ per atom, and is listed with 22 atoms in its primitive cell. On its own mesh of k-points, that structure's gap is zero in r²SCAN.", "The relaxed crystal is itself among the listed phases, one from the Materials Project, and the Materials Project or the COD lists a sample in its space group.", "The magnetic order is undecided, since the lowest states are too close to rank with confidence. DFT often gives a metal weak moments that the real one lacks, so this one's may not be real."]}, "run_times": {"relaxation_and_ground_state": ["r²SCAN single point, 2 runs (22 atoms, 24 k-points, spin-polarised): 41 to 50 s each on 4 vCPUs (AMD EPYC).", "r²SCAN single point, 11 runs: from 9 s (22 atoms, 120 k-points, light settings) to 2.6 min (44 atoms, 120 k-points, spin-polarised) on 16 vCPUs (AMD EPYC), summing to 11 min.", "r²SCAN relaxation, 4 runs (spin-polarised): from 24 s (22 atoms, 45 k-points, 5 steps) to 5.1 min (44 atoms, 120 k-points, 5 steps) on 16 vCPUs (AMD EPYC), summing to 8.0 min.", "r²SCAN single point, 10 runs (spin-polarised, light settings): from 87 s to 9.8 min (both of those: 22 atoms, 120 k-points) on 16 vCPUs (AMD EPYC), summing to 36 min.", "r²SCAN single point (22 atoms, 120 k-points, spin-polarised, light settings): 7.4 min on 32 vCPUs (AMD EPYC).", "r²SCAN single point with band energies (44 atoms, 120 k-points, bands at 84 k-points, spin-polarised): 7.0 min on 16 vCPUs (AMD EPYC).", "r²SCAN single point with density of states (44 atoms, 30 k-points, 240-point k-mesh for the density of states, spin-polarised): 3.0 min on 16 vCPUs (AMD EPYC).", "r²SCAN+SOC single point with density of states (44 atoms, 30 k-points, 240-point k-mesh for the density of states): 88 min on 16 vCPUs (AMD EPYC).", "Together these used 45 vCPU-hours."]}}